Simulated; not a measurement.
{"formula": "SrCaGe2", "space_group": "Pmc2_1", "property": "surface energy and work function", "of": {"face": "(0 0 1)", "terminations": ["half a plane of Ca, with Sr at 1.19 Å beneath it as cut", "half a plane of Ca, with Ge at 1.26 Å beneath it as cut"]}, "method": {"name": "r²SCAN on a slab", "program": "dft", "known_error": "In our r²SCAN tests, work functions were 0.2 eV too low on average and up to 0.7 (37 faces of 16 crystals), and five elements' mean surface energies within 21% of measurement; compounds' are untested."}, "notes": ["The surface stress is rough: in our test on one face of a metal, it went from 0.8 to 1.9 N/m with the mesh and the thickness.", "The cut leaves half of one plane on each side, and a face that ends in a whole plane can have very different values.", "The slab's two sides differ, so its energy and stress are their means, and any pair of numbers is in the order of the terminations.", "The slab is bare and stoichiometric. A learned potential (PET-OMat) chose its cut and starting positions, from which r²SCAN relaxed it, with its middle held. A reconstruction may have been missed, and no other thickness was tried."], "values": {"mean_surface_energy_J_per_m2": 1.0, "work_function_eV": [3.07, 2.9], "mean_tensile_surface_stress_averaged_over_directions_N_per_m": 0.1, "outer_atoms_move_out_from_slab_middle_A": [{"Ca": -0.15}, {"Ca": -0.35}]}, "structure": {"cell": {"a": 4.082, "b": 6.016, "c": 8.697}, "sites": [["Sr", "2a", 0, 0.133, 0], ["Ca", "2b", 0.5, 0.367, 0.3626], ["Ge", "2a", 0, 0.3797, 0.6406], ["Ge", "2b", 0.5, 0.1405, 0.7182]], "relaxed_in": "r²SCAN", "starting_structure": "a calculated one from the Alexandria database", "slab": {"atoms": 32, "thickness_A": 17.4, "surface_cell": {"a": 4.08, "b": 12.03, "gamma": 90.0}}}, "ground_state": {"method": "r²SCAN", "program": "dft", "energy_above_hull_meV_per_atom": 29, "magnetic_order": "none"}, "notes_on_the_results": {"notes": ["The cut breaks 14.3 Ca–Ge (3.17 to 3.38 Å), 12.2 Sr–Ca (3.83 to 4.01 Å) and 12.2 Sr–Ge (3.19 to 3.46 Å) bonds per nm², for the two new faces together.", "Another cut of this face gives 0.96 J/m², as the mean of its two sides."]}, "run_times": {"this_property": ["The learned potential PET-OMat, first guess at the structure, which DFT may not use (8 atoms): 9 s on 4 vCPUs (AMD EPYC).", "The learned potential PET-OMat, screening and relaxations of candidate slabs, 3 runs (at most 112 atoms): from 28 s (1 face) to 1.8 min (13 faces) on 16 vCPUs, summing to 3.3 min.", "r²SCAN relaxation in a fixed cell, 5 runs (cell with vacuum): from 51 s (16 atoms, 54 k-points, 5 steps) to 2.6 min (32 atoms, 27 k-points, 5 steps) on 16 vCPUs (Intel Xeon), summing to 7.9 min.", "r²SCAN single point, 9 runs: from 13 s (8 atoms, 1,008 k-points) to 2.2 min (32 atoms, 70 k-points, cell with vacuum) on 16 vCPUs, summing to 7.5 min.", "Together these used 5.0 vCPU-hours.", "These runs were for 5 cuts of its faces together."]}}